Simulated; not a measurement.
{"formula": "Rb4CdF6", "space_group": "R-3c", "property": "refractive index and optical absorption", "method": {"name": "r²SCAN by independent particles, moved to HSE06's gap, without excitons, local fields, phonons or spin–orbit coupling", "program": "dft", "known_error": "In our tests on 54 crystals with direct gaps over 1.2 eV, it missed the refractive index measured below the gap by 3% on average, while Abbe numbers were about a quarter too high, and absorption near the edge was often only half the measured."}, "notes": ["The onsets rest on HSE06's gap, which is too narrow in such halides, and leave out excitons, which lower a real edge and so take back part of that error. In our tests on five, that gap lay from 1.5 eV under the measured edge of absorption to 0.3 above it.", "The remaining notes are on the crystal's structure and ground state.", "The gap of a halide in r²SCAN is typically 25 to 35% too narrow, by our tests."], "structure": {"cell": {"a": 10.659, "c": 13.401}, "sites": [["Rb", "6a", 0, 0, 0.25], ["Rb", "18e", 0.3647, 0, 0.25], ["Cd", "6b", 0, 0, 0], ["F", "36f", 0.0236, 0.1819, 0.4025]], "relaxed_in": "r²SCAN", "starting_structure": "a calculated one from the Alexandria database"}, "values": {"refractive_index_at_long_wavelengths": 1.46, "electronic_permittivity": 2.13, "refractive_index_at_589_nm": 1.47, "birefringence_at_long_wavelengths": 0.004, "birefringence_at_589_nm": 0.005, "abbe_number": 86, "onset_of_direct_absorption_at_1_per_μm_eV": 7.33, "onset_above_band_gap_eV": 0.64, "onset_of_direct_absorption_at_10_per_μm_eV": 7.97, "direct_absorption_at_589_nm_per_μm": 0, "efficiency_of_an_ideal_solar_cell_0.5_μm_thick_by_direct_absorption_percent": 0.0}, "ground_state": {"method": "r²SCAN", "program": "dft", "energy_above_hull_meV_per_atom": 1, "magnetic_order": "none"}, "notes_on_the_results": {"notes": ["Every transition is moved up by 1.27 eV, which makes the least direct gap 6.75 eV, as in HSE06. The band gap in HSE06 is 6.69 eV, and without phonons nothing is absorbed between the two.", "The transition across r²SCAN's least direct gap, at Γ, is forbidden or nearly so: its Kane energy 2|p|²/m is under 0.01 eV. The first transition at that point whose mean Kane energy is 1 eV or more lies 0.55 eV higher.", "Direct absorption that is under 1 per μm, but can still matter in a thick piece, begins at the least direct gap of 6.75 eV.", "The polarisations' onsets lie close together: their spread, from where one reaches 1 per μm to where all do, is 0.06 eV.", "Up to 14 eV, the mean ε₂, smoothed by 0.1 eV, has peaks of 1.0 at 8.9 eV, 0.95 at 9.9 eV, 1.4 at 11.2 eV and 1.4 at 11.9 eV."]}, "run_times": {"this_property": ["HSE06 single point with band energies (22 atoms, 3×3×3 k-mesh, bands at 3 k-points): 20 s on 16 vCPUs (AMD EPYC).", "r²SCAN single point with independent-particle optics (22 atoms, 54 k-points, 183 bands, k·p interpolation between the k-points): 88 s on 4 vCPUs (Intel Xeon).", "r²SCAN single point with independent-particle optics (22 atoms, 54 k-points, 1 k-point for the optics, 50 empty bands): 34 s on 4 vCPUs (Intel Xeon).", "Together these used 13 vCPU-minutes."]}}